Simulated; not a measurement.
{"formula": "LaRh2SnP", "space_group": "P4/nmm", "property": "plasma frequency and Fermi velocity", "method": {"name": "r²SCAN", "program": "The DFT code and BoltzTraP2 26.3.1", "known_error": "In our tests on 28 metals, its plasma frequencies missed the measured ones by 13% in the median and were mostly too high, most of all in the magnets Fe and FeSn, at 1.7 and 2.6 times the measured."}, "notes": ["BoltzTraP2 interpolated the bands from 660 irreducible k-points. The sums over the Fermi surface are at 300 K, without spin–orbit coupling. The plasma frequency is Drude's, unscreened. All electrons are taken to have one mean free path λ, which isn't calculated. Correlations that make electrons heavier are left out."], "structure": {"origin_choice": 2, "cell": {"a": 4.413, "c": 10.083}, "sites": [["La", "2c", 0.25, 0.25, 0.2777], ["Rh", "2a", 0.75, 0.25, 0], ["Rh", "2c", 0.25, 0.25, 0.5914], ["Sn", "2c", 0.25, 0.25, 0.8604], ["P", "2b", 0.75, 0.25, 0.5]], "relaxed_in": "r²SCAN", "starting_structure": "a calculated one from the Open Quantum Materials Database"}, "values": {"plasma_frequency_eV": 3.69, "rms_fermi_velocity_1e5_m_per_s": 5.22, "resistivity_times_mean_free_path_1e-16_ohm_m2": 19.8, "lowest_plasma_frequency_eV": 3.23, "highest_plasma_frequency_eV": 3.9, "resistivity_times_mean_free_path_along_best_axis_1e-16_ohm_m2": 17.0, "resistivity_times_mean_free_path_along_worst_axis_1e-16_ohm_m2": 29.6}, "ground_state": {"method": "r²SCAN", "program": "dft", "energy_above_hull_meV_per_atom": 21, "magnetic_order": "none"}, "notes_on_the_results": {"notes": ["The plasma frequency is 3.90 eV in the ab plane and 3.23 along c, with a root mean square of 3.69. On their own k-mesh, these sums have 0.37 states per eV and atom at the Fermi level.", "The resistivity times λ is 17.0 × 10⁻¹⁶ Ω m² in the ab plane and 29.6 along c, with a harmonic mean of 19.8."]}, "run_times": {"this_property": ["r²SCAN single point with band energies (10 atoms, 256 k-points, bands at 50 k-points): 17 s on 4 vCPUs (Intel Xeon).", "r²SCAN single point with band energies, 6 runs (10 atoms, 256 k-points): from 12 s (bands at 115 k-points) to 41 s (bands at 320 k-points) on 16 vCPUs, summing to 2.1 min.", "BoltzTraP2, band interpolation and Boltzmann transport, 4 runs (10 atoms, 6 bands): from 3 s (50 irreducible k-points) to 6 s (660 irreducible k-points) on 4 vCPUs (AMD EPYC), summing to 18 s.", "Together these used 36 vCPU-minutes."]}}